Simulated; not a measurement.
{"formula": "HgCrO4", "space_group": "P2_1/c", "property": "Bader charges", "method": {"name": "r²SCAN, with Bader's analysis of the density", "program": "our DFT code", "known_error": "In our tests on over 100 crystals, our DFT code's and VASP's mean charges of an element differed by 0.01 e in the median, and by about 0.3 e at most, in perchlorates, where our DFT code's match a calculation with all the electrons."}, "notes": ["Sites are numbered by element in the order of the structure's list, and are given only where an element's atoms differ by 0.05 e or more.", "A Bader charge is not an oxidation state: in a salt it's usually smaller, and in an alloy it also counts how the atoms share the space.", "Our own script averages the atoms' charges, and gives any maximum of the density on a bond between two like atoms of a non-metal or metalloid to those atoms.", "The values leave out spin–orbit coupling.", "The remaining notes are on the crystal's structure and ground state.", "The gap in r²SCAN is typically 20 to 30% too narrow, by our tests."], "values": {"mean_charges_e": {"Hg": 1.27, "Cr": 2.2, "O": -0.87}, "charges_of_unlike_sites_e": {"O1": -0.93, "O2": -0.78, "O3": -0.84, "O4": -0.91}, "mean_basin_volumes_Å3": {"Hg": 18.3, "Cr": 7.3, "O": 15.2}}, "structure": {"cell": {"a": 5.502, "b": 8.553, "c": 8.868, "beta": 123.84}, "sites": [["Hg", "4e", 0.0898, 0.0376, 0.3372], ["Cr", "4e", 0.386, 0.6885, 0.6628], ["O", "4e", 0.1991, 0.6417, 0.1083], ["O", "4e", 0.2294, 0.5723, 0.4929], ["O", "4e", 0.2819, 0.2212, 0.7782], ["O", "4e", 0.4003, 0.6089, 0.841]], "relaxed_in": "r²SCAN", "starting_structure": "a calculated one from the Materials Project"}, "ground_state": {"method": "r²SCAN", "program": "our DFT code", "energy_above_hull_meV_per_atom": 0, "magnetic_order": "none"}, "run_times": {"this_property": ["Our DFT code, r²SCAN single point with Bader charges (24 atoms, 120 k-points): 17 s on 16 vCPUs (AMD EPYC)."]}}